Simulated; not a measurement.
{"formula": "NbVO4", "space_group": "C2/m", "property": "relaxed structure and formation energy", "method": {"name": "r²SCAN+U (U = 1 eV on V)", "program": "dft", "known_error": "On oxides and halides with a U in our tests, it missed measured formation enthalpies by 0.03 eV per atom and volumes by 1% on average. Its competing phases and elements may have used any of our builds. Put on one zero, their energies agreed within 0.13 meV per atom in nine of ten, but about one magnetic run in fifty ended in another state."}, "notes": ["A learned potential took the relaxation's first steps, and DFT finished it. No distortion of lower symmetry was looked for, except any that an order of spins or orbitals brings, so the crystal may be unstable against one.", "The hull is built from a list of measured and predicted phases of these elements, in the same method. Most of those were relaxed by a learned potential and then loosely by DFT, which in a few left the potential's cell as it was.", "The energies of the metals with a U, and of O₂, F₂ and Cl₂, each have a shift that is fitted to measured formation enthalpies.", "A label such as O1 counts that element's sites, in the structure's order.", "The formation energy is relative to bcc Nb, V's fitted energy and O₂'s fitted energy.", "Its gap is called direct or indirect in the zone of the magnetic cell, which is twice as large as the crystal's primitive cell and folds its bands.", "In our tests on oxides, the gap in r²SCAN with a U missed measured ones by 0.5 eV on average, and was about as often too wide as too narrow.", "r²SCAN+U can choose the wrong magnetic order, or give one to a crystal that really has none."], "caution": "Some of these results are doubtful; see the notes after them.", "structure": {"cell": {"a": 12.576, "b": 3.825, "c": 6.707, "beta": 107.75}, "sites": [["Nb", "4i", 0.1028, 0, 0.229], ["V", "4i", 0.1998, 0, 0.812], ["O", "4i", 0.0537, 0, 0.8631], ["O", "4i", 0.1398, 0, 0.5104], ["O", "4i", 0.2559, 0, 0.1423], ["O", "4i", 0.3646, 0, 0.7974]], "relaxed_in": "r²SCAN+U (U = 1 eV on V)", "before_relaxation": {"source": "a calculated one from the Alexandria database", "space_group": "C2/m", "cell": {"a": 12.802, "b": 3.884, "c": 6.823, "beta": 107.81}, "sites": [["Nb", "4i", 0.1026, 0, 0.229], ["V", "4i", 0.1999, 0, 0.8123], ["O", "4i", 0.0529, 0, 0.8623], ["O", "4i", 0.1388, 0, 0.5097], ["O", "4i", 0.2552, 0, 0.1406], ["O", "4i", 0.3634, 0, 0.7959]]}}, "values": {"formation_energy_eV_per_atom": -2.834, "energy_above_hull_meV_per_atom": 0, "band_gap_eV": 1.48, "gap_is_direct": false, "least_direct_gap_eV": 1.52, "density_g_per_cm3": 4.49, "volume_Å3_per_atom": 12.8, "magnetic_order": "antiferromagnetic", "kind_of_order_is_decided_in_this_method": true, "net_moment_μB_per_formula_unit": 0.0, "dimensions_of_bonding": 3, "is_polar": false, "nearest_neighbours_Å": {"Nb–O": 1.8, "V–O": 1.93}, "neighbours": {"Nb": "6 O at 1.80 to 2.34 Å [NbO₆ octahedron, uneven bonds, angles 72 to 108°]", "V": "6 O at 1.93 to 2.11 Å [VO₆ octahedron, angles 77 to 102°]", "O1": "2 Nb at 1.87 and 2.34 Å and 1 V at 1.97 Å", "O2": "1 Nb at 1.80 Å and 1 V at 1.93 Å (Nb–O–V 172°)", "O3": "3 V (2 at 1.99 and 1 at 2.11 Å) and 1 Nb at 2.17 Å", "O4": "2 Nb at 1.98 Å and 1 V at 2.10 Å"}, "shortest_distances_of_other_pairs_Å": {"V–V": 3.11, "Nb–V": 3.21, "Nb–Nb": 3.36}, "lowest_mixture_of_other_formulas": [{"formula": "Nb2O5", "space_group": "C2/c", "share_of_atoms": 0.583, "formation_energy_eV_per_atom": -2.995, "structure_is_from": "the Materials Project"}, {"formula": "V2O3", "space_group": "C2/c", "share_of_atoms": 0.417, "formation_energy_eV_per_atom": -2.517, "structure_is_from": "the Materials Project"}], "energy_above_that_mixture_meV_per_atom": -39}, "notes_on_the_results": {"notes": ["Through its 6 O, Nb shares edges with 1 Nb and 3 V, and corners with 2 Nb (Nb–O–Nb 151°) and 2 V. Through its 6 O, V shares edges with 3 Nb and 2 V, and corners with 2 Nb and 2 V (V–O–V 148°).", "Another structure of this formula, one built by analogy with a form of TaVO₄, in space group I4_1md, lies 5 meV per atom above the crystal, which counts as a tie, and its volume is about 14% smaller.", "The relaxed crystal is itself among the listed phases, one from OQMD.", "Occupations of the d shells' natural orbitals, out of 1 for each spin, with U = 1 eV on V: V, majority 0.97 × 2, 0.24, 0.23, 0.14 and minority 0.21, 0.20, 0.11, 0.08, 0.07.", "The electrons with a U may settle in several states, and this is the lowest that a search found in this cell."]}, "run_times": {"relaxation_and_ground_state": ["The learned potential PET-OMat, first guess at the structure, which DFT may not use (12 atoms): 8 s on 4 vCPUs (AMD EPYC).", "r²SCAN+U single point, 10 runs: from 7 s (12 atoms, 72 k-points, light settings) to 16 s (12 atoms, 72 k-points, spin-polarised, light settings) on 4 vCPUs (AMD EPYC), summing to 1.8 min.", "r²SCAN+U single point, 13 runs (spin-polarised): from 6 s (24 atoms, 36 k-points, light settings) to 26 s (24 atoms, 144 k-points) on 16 vCPUs (AMD EPYC), summing to 2.3 min.", "r²SCAN+U search for the lowest filling of the orbitals, 2 runs (spin-polarised, light settings): 14 s (24 atoms, 12 k-points) and 50 s (12 atoms, 16 k-points) on 4 vCPUs (AMD EPYC).", "r²SCAN+U relaxation, 2 runs (spin-polarised): 13 s (12 atoms, 72 k-points, 8 steps) and 23 s (24 atoms, 36 k-points, 7 steps) on 16 vCPUs (AMD EPYC).", "r²SCAN+U single point with band energies, 2 runs (24 atoms, 144 k-points, spin-polarised): 30 s (bands at 31 k-points) and 38 s (bands at 101 k-points) on 16 vCPUs (AMD EPYC).", "Together these used 76 vCPU-minutes."]}}